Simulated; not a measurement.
{"formula": "MnGaAl3", "space_group": "Imma", "property": "electric field gradients and quadrupole couplings", "method": {"name": "r²SCAN", "program": "dft", "known_error": "In our tests on 74 crystals, none a known magnet or with a U, 83 quadrupole couplings lay typically 10% from the measured ones, but small ones can be far off, and in four salts with nearly degenerate d orbitals Fe's Mössbauer splittings were mostly 1.6 to 3 times too large."}, "notes": ["The gradients are for atoms at rest. Vzz is the tensor's principal value of largest size. A coupling is the size of eQVzz/h, for the isotope's tabulated quadrupole moment Q (Stone, IAEA, INDC(NDS)-0833, 2021). A site's number counts its element's sites in the structure's order.", "The gradients are those of the magnetic state, whose order, uneven filling of the orbitals or slight distortion can give a site a gradient or an asymmetry that the structure's symmetry forbids. Where it makes a site's atoms differ, the largest is given. An NQR line leaves out the hyperfine field of that order, which would split it.", "The remaining notes are on the crystal's structure and ground state.", "r²SCAN can give a metal moments that are too large, or that the real one lacks, and can choose the wrong order."], "caution": "Some of these results are doubtful; see the notes after them.", "values": {"sites": {"Mn": {"Vzz_1e21_V_per_m2": -1.82, "asymmetry": 0.73, "isotope": "55Mn", "quadrupole_coupling_size_MHz": 14.5, "highest_NQR_line_MHz": 4.02}, "Ga": {"Vzz_1e21_V_per_m2": -14.1, "asymmetry": 0.3, "isotope": "69Ga", "quadrupole_coupling_size_MHz": 58.2, "highest_NQR_line_MHz": 29.5}, "Al1": {"Vzz_1e21_V_per_m2": 5.25, "asymmetry": 0.67, "Vzz_axis": "along b", "isotope": "27Al", "quadrupole_coupling_size_MHz": 18.6, "highest_NQR_line_MHz": 5.2}, "Al2": {"Vzz_1e21_V_per_m2": -2.79, "asymmetry": 0.31, "Vzz_axis": "towards a neighbouring Al", "isotope": "27Al", "quadrupole_coupling_size_MHz": 9.88, "highest_NQR_line_MHz": 2.91}}}, "structure": {"cell": {"a": 4.938, "b": 9.762, "c": 6.536}, "sites": [["Mn", "4e", 0, 0.25, 0.9209], ["Ga", "4a", 0, 0, 0], ["Al", "4c", 0.25, 0.25, 0.25], ["Al", "8h", 0, 0.1181, 0.5946]], "relaxed_in": "r²SCAN", "starting_structure": "a calculated one from the Alexandria database"}, "ground_state": {"method": "r²SCAN", "program": "dft", "energy_above_hull_meV_per_atom": 99, "magnetic_order": "antiferromagnetic"}, "notes_on_the_results": {"notes": ["By Löwdin's projections, Al1's p orbital along the axis of Vzz holds 0.54 electrons, and the two across it 0.79 each on average; Al2's p orbital along the axis of Vzz holds 0.81 electrons, and the two across it 0.69 each on average. These counts move charge from anions to cations, so they compare only between sites with like neighbours, and to about 0.03 electron. In our tests such counts followed large changes of a gradient, but not always those of about 10%.", "At Mn and Ga, a coarser mesh of k-points may change the gradient by up to a quarter, or by 0.04 × 10²¹ V/m² where it is small."]}, "run_times": {"this_property": ["r²SCAN single point with electric field gradients, 2 runs (20 atoms, spin-polarised): 26 s (288 k-points) and 37 s (600 k-points) on 16 vCPUs (AMD EPYC).", "r²SCAN single point (20 atoms, 288 k-points, spin-polarised): 29 s on 16 vCPUs (AMD EPYC).", "Together these used 25 vCPU-minutes."]}}